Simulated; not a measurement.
{"formula": "CoAuS2", "space_group": "R-3m", "property": "phonon spectrum", "method": {"name": "harmonic phonons by finite displacements in r²SCAN", "program": "The DFT code for the forces and phonopy 4.13 for the interpolation, with our own scripts for the force constants and sums", "known_error": "In our tests of r²SCAN on insulators without moments, the highest optical frequency at Γ, without any longitudinal shift, was typically 1.3% from the measured one (91 crystals) and the entropy at 298 K 1.2% (62), with nine in ten within about 6 and 4%, but one soft polar mode was 30% too low."}, "notes": ["The force constants are from frozen waves at 8 distinct wavevectors, on a superlattice that is at least 13 Å across.", "The LO–TO splitting is from Born charges and ε∞ found by perturbation theory with r²SCAN.", "The sums over the modes are given whether or not the crystal survives to each temperature, and leave out anharmonicity and thermal expansion.", "An instability between the calculated wavevectors could be missed, as could a weak one to a uniform strain.", "The Debye temperature is that of a Debye spectrum with the same mean frequency, and can lie far from the usual one, which rests on the sound waves.", "The dispersion's lines are in the reciprocal axes of the conventional cell, and run from Γ up to the wave that doubles the primitive cell. A point with * is interpolated, which is least sure for the lowest branches, and can make a real mode imaginary. At ζ = 0 the longitudinal modes have their shift for that direction.", "Wavevectors q are in the reciprocal axes of the conventional cell.", "The values leave out spin–orbit coupling.", "The remaining notes are on the crystal's structure and ground state.", "With spin–orbit coupling a gap in r²SCAN is usually too narrow, so it needn't be nearer the real one than the gap without."], "structure": {"cell": {"a": 3.358, "c": 20.705}, "sites": [["Co", "3a", 0, 0, 0], ["Au", "3b", 0, 0, 0.5], ["S", "6c", 0, 0, 0.3883]], "relaxed_in": "r²SCAN", "starting_structure": "a calculated one from the Open Quantum Materials Database"}, "values": {"has_imaginary_modes": false, "highest_frequency_cm-1": 439, "optical_frequencies_at_gamma_cm-1": [93, 93, 210, 295, 295, 416, 416, 428, 439], "frequencies_at_zone_boundary_cm-1": {"q = (0, 1/2, 1)": [40, 49, 105, 195, 248, 287, 311, 341, 370, 391, 398, 412], "q = (0, 0, 3/2)": [43, 43, 58, 58, 119, 189, 309, 309, 406, 406, 428, 438], "q = (1/2, 0, 1/2)": [48, 52, 106, 189, 233, 304, 313, 354, 358, 376, 399, 408]}, "dispersion_cm-1": {"(ζ, 0, 0)": {"ζ = 0": [0, 0, 0, 93, 93, 210, 295, 295, 416, 416, 428, 439], "ζ = 3/8*": [48, 50, 92, 178, 226, 278, 301, 346, 374, 382, 405, 415], "ζ = 3/4": [46, 54, 103, 127, 196, 211, 317, 332, 381, 391, 416, 426], "ζ = 9/8*": [46, 50, 87, 94, 118, 198, 308, 315, 402, 403, 424, 435], "ζ = 3/2": [40, 49, 105, 195, 248, 287, 311, 341, 370, 391, 398, 412]}, "(ζ, ζ, 0)": {"ζ = 0": [0, 0, 0, 93, 93, 210, 295, 295, 416, 416, 428, 439], "ζ = 1/6*": [46, 50, 73, 164, 213, 224, 316, 325, 384, 390, 411, 422], "ζ = 1/4": [45, 49, 99, 221, 229, 276, 329, 336, 366, 373, 397, 403], "ζ = 1/3*": [41, 48, 107, 236, 268, 269, 327, 349, 361, 366, 391, 391], "ζ = 1/2": [40, 49, 105, 195, 248, 287, 311, 341, 370, 391, 398, 412]}, "(0, 0, ζ)": {"ζ = 0": [0, 0, 0, 93, 93, 212, 295, 295, 416, 416, 430, 439], "ζ = 3/8*": [12, 12, 41, 90, 90, 209, 297, 297, 414, 414, 429, 438], "ζ = 3/4*": [23, 23, 78, 80, 80, 203, 302, 302, 411, 411, 429, 438], "ζ = 9/8*": [35, 35, 67, 67, 106, 194, 307, 307, 408, 408, 428, 438], "ζ = 3/2": [43, 43, 58, 58, 119, 189, 309, 309, 406, 406, 428, 438]}}, "density_of_states": {"bin_width_cm-1": 25, "percent_of_modes": [0, 13, 4, 3, 6, 1, 2, 3, 6, 6, 2, 4, 9, 7, 7, 12, 12, 2]}, "mean_frequency_cm-1": 255, "mean_frequency_by_element_cm-1": {"Co": 271, "Au": 76, "S": 336}, "debye_temperature_of_the_mean_frequency_K": 489, "widest_gap_cm-1": 0, "zero_point_energy_meV_per_atom": 47.4, "vibrational_free_energy_meV_per_atom": {"50 K": 47, "100 K": 43, "200 K": 28, "298 K": 4, "600 K": -110, "1000 K": -318}, "vibrational_entropy_J_per_K_mol_atoms": {"50 K": 4.1, "100 K": 9.5, "200 K": 19.5, "298 K": 27.5, "600 K": 43.6, "1000 K": 56.0}, "isochoric_heat_capacity_J_per_K_mol_atoms": {"50 K": 5.5, "100 K": 10.6, "200 K": 18.3, "298 K": 21.5, "600 K": 24.0, "1000 K": 24.6}, "isochoric_specific_heat_at_298_K_J_per_g_K": 0.268, "mean_on_site_force_constant_N_per_m": {"Co": 284, "Au": 112, "S": 227}, "rms_displacement_along_one_axis_at_298_K_Å": {"Co": 0.063, "Au": 0.112, "S": 0.07}, "rms_displacement_along_one_axis_at_0_K_Å": {"Co": 0.036, "Au": 0.039, "S": 0.043}, "rms_displacement_by_axis_at_298_K_Å": {"Co": {"c": 0.062, "perpendicular to c": 0.063}, "Au": {"c": 0.066, "perpendicular to c": 0.129}, "S": {"c": 0.065, "perpendicular to c": 0.072}}}, "ground_state": {"method": "r²SCAN", "program": "dft", "energy_above_hull_meV_per_atom": 0, "magnetic_order": "none"}, "notes_on_the_results": {"notes": ["The optical frequencies at Γ are without the shift of the longitudinal modes, which takes none above the highest.", "The zone's boundary is listed only where a wave doubles the cell. The softest mode there has 99% of its kinetic energy on Au, and moves the atoms mostly perpendicular to c. Au moves furthest.", "The spectrum has no gap wider than 6 cm⁻¹.", "The remaining notes are on the crystal's structure and ground state.", "At its size, the gap in r²SCAN is typically 20 to 40% too narrow, by our tests, and can be under half the real one."]}, "run_times": {"this_property": ["r²SCAN single point, 7 runs (4 atoms, 800 k-points): 8 to 23 s each on 4 vCPUs (AMD EPYC), summing to 2.1 min.", "r²SCAN single point, 27 runs: from 9 s (8 atoms, 400 k-points) to 29 s (16 atoms, 200 k-points) on 16 vCPUs (AMD EPYC), summing to 8.4 min.", "r²SCAN DFPT permittivity and Born charges with their ground state (4 atoms, 432 k-points, further k-points of its own for the field's response): 23 s on 4 vCPUs (AMD EPYC).", "phonopy, phonon spectrum and thermal properties from given force constants (4 atoms): 2 s on 4 vCPUs (AMD EPYC).", "phonopy, phonon density of states from given force constants (4 atoms): 1 s on 4 vCPUs (AMD EPYC).", "phonopy, phonon dispersion from given force constants (4 atoms): 1 s on 4 vCPUs (AMD EPYC).", "Together these used 2.4 vCPU-hours."]}}